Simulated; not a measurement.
{"formula": "Sr3MgGe2", "space_group": "Ibam", "property": "lattice thermal conductivity", "of": {"temperature_K": 300}, "method": {"name": "the phonons' Boltzmann equation with three-phonon, four-phonon and isotope scattering, and wave-like tunnelling between branches, on forces from r²SCAN", "program": "The DFT code, phono3py 4.13 and FourPhonon 1.3, with our own scripts for the force constants", "known_error": "In our test of r²SCAN near 300 K on 44 crystals that are bonded in three dimensions, it lay typically 13% above single crystals' measured values and 50% above polycrystals', and one in ten was off by a factor of 2."}, "notes": ["Sr and Mg are ordered here on sites with like surroundings, over which a real sample may mix them at random. The conductivity is the ordered model's. Scattering by disorder is left out, so the disordered alloy's may be several times lower, above all where it mixes unlike masses.", "The conductivity is a mean over directions, for the perfect lattice as it is at 0 K, whether or not that survives to this temperature.", "The force constants were fitted to the forces in 118 randomly displaced supercells, with Born charges found by perturbation theory with r²SCAN.", "The strongest bonds set the cubic forces' share, which says little of a loosely held atom.", "The carriers' medians are weighted by the heat that each mode carries, and that of the free path needn't be the product of the other two. These medians follow whichever modes still carry the heat, so more scattering can raise them.", "Branches are counted from the lowest at each wavevector.", "The phonons' mesh has 810 wavevectors, and a listed mode's share of the heat is that of all its equivalent wavevectors together. The modes nearest Γ also stand for the longer waves that the mesh misses, so their shares, and those of the lowest frequencies, depend on the mesh.", "Tunnelling between branches is in the conductivity, and is left out of the shares of the heat and of the medians.", "An element's sites are numbered in the order in which the structure lists them.", "Wavevectors q are in the reciprocal axes of the conventional cell."], "values": {"conductivity_W_per_m_K": 1.6, "conductivity_by_axis_W_per_m_K": {"a": 1.6, "b": 1.6, "c": 1.6}, "isotopically_pure_conductivity_W_per_m_K": 1.6, "conductivity_in_100_nm_grains_W_per_m_K": 1.2, "conductivity_by_axis_within_one_100_nm_grain_W_per_m_K": {"a": 1.2, "b": 1.1, "c": 1.3}, "frequency_below_which_heat_is_carried_in_100_nm_grains_cm-1": {"50%": 47, "90%": 130}, "percent_of_heat_by_the_lowest_three_branches_in_100_nm_grains": 55, "lattice_thermal_diffusivity_mm2_per_s": 1.3, "isochoric_heat_capacity_MJ_per_m3_K": 1.27, "heat_carriers": {"median_free_path_nm": 18, "median_speed_km_per_s": 2.0, "median_lifetime_ps": 8.2, "percent_of_heat_capacity_that_carries_half_the_heat": 1.1}, "frequency_below_which_heat_is_carried_cm-1": {"50%": 36, "90%": 115}, "percent_of_heat_by_frequency_cm-1": {"0 to 20": 26, "20 to 40": 27, "40 to 60": 17, "60 to 80": 9, "80 to 100": 7, "100 to 120": 4, "120 to 140": 4, "140 to 160": 1, "over 160": 4}, "percent_of_heat_by_branch": {"1": 23, "2": 20, "3": 22, "4": 2, "5": 3, "6": 3, "7 to 36": 26}, "modes_that_carry_the_most_heat": [{"branch": 3, "at": "q = (0, 1/5, 0)", "equivalent_wavevectors": 2, "frequency_cm-1": 17, "speed_km_per_s": 3.7, "lifetime_ps": 100, "percent_of_heat": 4.0}, {"branch": 3, "at": "q = (1/9, 1/5, 0)", "equivalent_wavevectors": 4, "frequency_cm-1": 28, "speed_km_per_s": 4.0, "lifetime_ps": 26, "percent_of_heat": 2.3}, {"branch": 3, "at": "q = (1/9, 0, 0)", "equivalent_wavevectors": 2, "frequency_cm-1": 16, "speed_km_per_s": 3.2, "lifetime_ps": 63, "percent_of_heat": 2.2}, {"branch": 1, "at": "q = (1/9, 0, 0)", "equivalent_wavevectors": 2, "frequency_cm-1": 13, "speed_km_per_s": 2.7, "lifetime_ps": 85, "percent_of_heat": 2.1}, {"branch": 2, "at": "q = (0, 0, 1/9)", "equivalent_wavevectors": 2, "frequency_cm-1": 15, "speed_km_per_s": 2.7, "lifetime_ps": 69, "percent_of_heat": 1.9}, {"branch": 3, "at": "q = (1/9, 1/5, 1/9)", "equivalent_wavevectors": 8, "frequency_cm-1": 35, "speed_km_per_s": 3.8, "lifetime_ps": 12, "percent_of_heat": 1.8}, {"branch": 2, "at": "q = (0, 1/5, 0)", "equivalent_wavevectors": 2, "frequency_cm-1": 13, "speed_km_per_s": 2.7, "lifetime_ps": 69, "percent_of_heat": 1.6}, {"branch": 2, "at": "q = (1/9, 0, 0)", "equivalent_wavevectors": 2, "frequency_cm-1": 14, "speed_km_per_s": 2.7, "lifetime_ps": 62, "percent_of_heat": 1.5}], "heat_capacity_weighted_anharmonic_linewidth_percent_of_frequency": 2.4, "cubic_forces_at_classical_thermal_displacements_percent_of_harmonic": 19, "four_phonon_percent_of_heat_carrying_phonons_scattering": 9, "tunnelling_percent_of_conductivity": 11}, "structure": {"cell": {"a": 7.493, "b": 14.792, "c": 6.805}, "sites": [["Sr", "4a", 0, 0, 0.25], ["Sr", "8j", 0.1779, 0.3161, 0], ["Mg", "4b", 0.5, 0, 0.25], ["Ge", "8j", 0.2195, 0.6097, 0]], "relaxed_in": "r²SCAN", "starting_structure": "a calculated one from the Alexandria database"}, "ground_state": {"method": "r²SCAN", "program": "dft", "energy_above_hull_meV_per_atom": 70, "magnetic_order": "none"}, "notes_on_the_results": {"notes": ["The conductivity would be 10% higher without four-phonon scattering, and unchanged in the relaxation-time approximation.", "Our own correction for the longest sound waves, which phono3py's mesh samples poorly, gives 10% of the conductivity.", "The grains' walls are taken to scatter every phonon. The conductivity in grains includes 0.17 W/(m K) of tunnelling, which was calculated again with the walls' scattering added to the modes' widths. The values by axis within one grain include tunnelling.", "Tunnelling isn't calculated again for the mean values without four-phonon scattering and with one isotope of each element, but is held at 0.17 W/(m K).", "By the fitted force constants, the lowest optical mode at Γ is 50 cm⁻¹, with 61% of its kinetic energy on Sr (61% on Sr2) and 34% on Ge; and the lowest mode of the waves that double the cell, at q = (1/2, 1/2, 0), is 30 cm⁻¹, with 82% of its kinetic energy on Sr (54% on Sr2 and 28% on Sr1) and 18% on Ge. Under 40 cm⁻¹ the fit can be off by tens of cm⁻¹, and can hide a weak instability. A mode can be low because its atoms are heavy, so these shares needn't show which atom is held most loosely.", "A separate calculation of its harmonic spectrum, by frozen waves, found no imaginary mode at its own wavevectors.", "The remaining notes are on the crystal's structure and ground state.", "At its size, the gap in r²SCAN is typically 20 to 40% too narrow, by our tests, and can be under half the real one."]}, "run_times": {"this_property": ["Drawing of randomly displaced supercells: 1 s on 4 vCPUs (Intel Xeon).", "r²SCAN single point, 110 runs: from 7 s (48 atoms, 4 k-points) to 57 s (36 atoms, 18 k-points) on 16 vCPUs, summing to 31 min.", "r²SCAN single point, 12 runs (36 atoms): from 31 s (4 k-points) to 43 s (6 k-points) on 4 vCPUs (Intel Xeon), summing to 7.5 min.", "r²SCAN DFPT permittivity and Born charges with their ground state (12 atoms, 120 k-points, further k-points of its own for the field's response): 66 s on 16 vCPUs (AMD EPYC).", "phono3py and FourPhonon, phonon Boltzmann transport with three-phonon scattering and randomly sampled four-phonon processes, after a fit of force constants to given forces (12 atoms, 810 three-phonon q-points): 4.2 min on 16 vCPUs (AMD EPYC).", "Together these used 10 vCPU-hours."]}}